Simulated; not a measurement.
{"formula": "Rb3KU2Se6", "space_group": "C2/m", "property": "band gap", "method": {"name": "HSE06, without phonons or spin–orbit coupling", "program": "dft", "known_error": "We have no test on such magnets, and in our tests on four magnetic dioxides of actinides HSE06 missed the measured gap by 0.3 eV on average."}, "notes": ["Spin–orbit coupling, which is left out, splits a partly filled f shell, and may change this gap markedly.", "Coordinates of k are in the reciprocal axes of the conventional cell.", "The remaining notes are on the crystal's structure and ground state.", "A partly filled 5f shell has several states in r²SCAN, and a calculation can end in one that is up to 0.1 eV per atom above the lowest, with another gap and another ranking of the magnetic orders.", "The ground state's moments on uranium are the spins alone, without the orbital moments that spin–orbit coupling brings. The real moments on uranium, and their order, may be quite different, or they may vanish.", "r²SCAN puts the filled 5f levels of uranium too high and the empty ones too low, so the real gap may be much wider than r²SCAN's.", "r²SCAN+rVV10 can choose the wrong magnetic order, or give one to a crystal that really has none."], "values": {"band_gap_eV": 2.45, "gap_type": "indirect", "valence_top_at": "Γ", "conduction_bottom_at": "zone-boundary point k = (0.5, 0.5, −0.5)", "least_direct_gap_eV": 2.53, "least_direct_gap_at": "Γ", "band_gap_with_spin_orbit_eV": null}, "structure": {"cell": {"a": 19.98, "b": 4.354, "c": 9.426, "beta": 106.7}, "sites": [["Rb", "2a", 0, 0, 0], ["Rb", "4i", 0.3459, 0, 0.6657], ["K", "2c", 0, 0, 0.5], ["U", "4i", 0.3317, 0, 0.1685], ["Se", "4i", 0.173, 0, 0.6361], ["Se", "4i", 0.1803, 0, 0.0525], ["Se", "4i", 0.4718, 0, 0.2396]], "relaxed_in": "r²SCAN+rVV10", "starting_structure": "a calculated one from the Alexandria database"}, "ground_state": {"method": "r²SCAN+rVV10", "program": "dft", "energy_above_hull_meV_per_atom": 15, "band_gap_eV": 0.68, "band_gap_with_spin_orbit_eV": 0.48, "magnetic_order": "antiferromagnetic"}, "notes_on_the_results": {"notes": ["HSE06 with spin–orbit coupling isn't set up here for magnets. The change that the coupling makes in r²SCAN+rVV10 would leave a gap of 2.24 eV, but what it does to this partly filled shell there needn't hold in HSE06."]}, "run_times": {"this_property": ["HSE06 single point with band energies, 2 runs (12 atoms, 30 k-points, bands at 7 k-points, spin-polarised): 28 to 38 min each on 16 vCPUs (Intel Xeon).", "PBEsol+U single point, 2 runs (12 atoms, 10 k-points, spin-polarised): 35 s to 3.9 min each on 4 vCPUs (Intel Xeon).", "PBEsol+U search for the lowest filling of the orbitals (12 atoms, 10 k-points, spin-polarised, light settings): 7.2 min on 4 vCPUs (Intel Xeon).", "HSE06 single point with band energies, with its SCF unconverged (12 atoms, 30 k-points, bands at 7 k-points, spin-polarised): 5.2 min on 16 vCPUs (Intel Xeon).", "Together these used 20 vCPU-hours."]}}